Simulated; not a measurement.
{"formula": "Zr5Si2As", "space_group": "I4/mcm", "property": "electric field gradients and quadrupole couplings", "method": {"name": "r²SCAN", "program": "dft", "known_error": "In our tests on 74 crystals, 83 quadrupole couplings of various elements lay typically 10% from the measured ones, and within 25% four times in five, though small ones can be far off."}, "notes": ["The gradients are for atoms at rest. Vzz is the tensor's principal value of largest size. A coupling is the size of eQVzz/h, for the isotope's tabulated quadrupole moment Q (Stone, IAEA, INDC(NDS)-0833, 2021). A site's number counts its element's sites in the structure's order."], "caution": "Some of these results are doubtful; see the notes after them.", "structure": {"cell": {"a": 6.964, "c": 12.623}, "sites": [["Zr", "4c", 0, 0, 0], ["Zr", "16l", 0.1657, 0.6657, 0.1462], ["Si", "8h", 0.3717, 0.8717, 0], ["As", "4a", 0, 0, 0.25]], "relaxed_in": "r²SCAN", "starting_structure": "a calculated one from the Alexandria database"}, "values": {"sites": {"Zr1": {"Vzz_1e21_V_per_m2": 15.2, "asymmetry": 0.0, "isotope": "91Zr", "quadrupole_coupling_size_MHz": 64.8, "highest_NQR_line_MHz": 19.4}, "Zr2": {"Vzz_1e21_V_per_m2": 2.12, "asymmetry": 0.31, "isotope": "91Zr", "quadrupole_coupling_size_MHz": 9.02, "highest_NQR_line_MHz": 2.66}, "Si": {"Vzz_1e21_V_per_m2": 2.95, "asymmetry": 0.6}, "As": {"Vzz_1e21_V_per_m2": 4.31, "asymmetry": 0.0, "Vzz_axis": "along c (towards a neighbouring Zr)", "isotope": "75As", "quadrupole_coupling_size_MHz": 32.4, "highest_NQR_line_MHz": 16.2}}}, "ground_state": {"method": "r²SCAN", "program": "dft", "energy_above_hull_meV_per_atom": 21, "magnetic_order": "none"}, "notes_on_the_results": {"notes": ["By Löwdin's projections, As's p orbital along the axis of Vzz holds 1.26 electrons, and the two across it 1.29 each on average. These counts move charge from anions to cations, so they compare only between sites with like neighbours, and to about 0.03 electron. In our tests an imbalance of under 0.2 electron followed the gradient poorly.", "At Zr1, Zr2 and Si, a coarser mesh of k-points may change the gradient by up to a quarter, or by 0.04 × 10²¹ V/m² where it is small."]}, "run_times": {"this_property": ["r²SCAN single point with electric field gradients (16 atoms, 600 k-points): 10 s on 16 vCPUs (AMD EPYC).", "r²SCAN single point with electric field gradients (16 atoms, 288 k-points): 19 s on 4 vCPUs (AMD EPYC).", "r²SCAN single point (16 atoms, 288 k-points): 31 s on 4 vCPUs (AMD EPYC).", "Together these used 6.0 vCPU-minutes."]}}